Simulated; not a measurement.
{"formula": "CaLa2MgCo", "space_group": "P4/mmm", "property": "magnetic ground state among collinear orders", "method": {"name": "r²SCAN", "program": "dft", "known_error": "On metals of V to Ni other than oxides and halides in our tests, it told rightly whether a magnet has a net moment or is an antiferromagnet in 82 of 96, made strong magnets' net moments 14% too large on average, and gave moments to 13 of 22 that have no magnetic order. Its competing phases and elements may have used any of our builds. Put on one zero, their energies agreed within 0.13 meV per atom in nine of ten, but about one magnetic run in fifty ended in another state."}, "notes": ["r²SCAN puts the magnetic metals Cr, Fe and Co too low in energy beside many of their compounds, so one that has been made can seem unstable, most of all where that element is among its competing phases."], "structure": {"cell": {"a": 5.308, "c": 5.38}, "sites": [["Ca", "1a", 0, 0, 0], ["La", "2e", 0, 0.5, 0.5], ["Mg", "1c", 0.5, 0.5, 0], ["Co", "1d", 0.5, 0.5, 0.5]], "relaxed_in": "r²SCAN", "starting_structure": "a calculated one from the Alexandria database"}, "values": {"magnetic_order": "none", "kind_of_order_is_decided_in_this_method": true, "net_moment_μB_per_formula_unit": 0.0}, "ground_state": {"method": "r²SCAN", "program": "dft", "energy_above_hull_meV_per_atom": 88}, "notes_on_the_results": {"notes": ["No lower state came from starting with parallel or opposed spins."]}}